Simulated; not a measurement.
{"formula": "Mo2AlC", "space_group": "R3m", "property": "relaxed structure and formation energy", "method": {"name": "r²SCAN", "program": "dft", "known_error": "On alloys and other crystals with few anions or none in our tests, it missed measured formation enthalpies by 0.05 eV per atom and volumes by 1.5% on average. Its competing phases and elements may have used any of our builds. Put on one zero, their energies agreed within 0.13 meV per atom in nine of ten, but about one magnetic run in fifty ended in another state."}, "notes": ["A learned potential took the relaxation's first steps, and DFT finished it. No distortion of lower symmetry was looked for, except any that an order of spins or orbitals brings, so the crystal may be unstable against one.", "The hull is built from a list of measured and predicted phases of these elements, in the same method. Most of those were relaxed by a learned potential and then loosely by DFT, which in a few left the potential's cell as it was.", "In our tests the cohesive energies of 22 transition metals missed by 0.4 eV per atom on average, and a compound carries its elements' errors in proportion.", "The states at the Fermi level are averaged over about 0.1 eV.", "A label such as Mo1 counts that element's sites, in the structure's order.", "The formation energy is relative to bcc Mo, fcc Al and graphite."], "values": {"formation_energy_eV_per_atom": -0.161, "energy_above_hull_meV_per_atom": 77, "cohesive_energy_eV_per_atom": 5.78, "band_gap_eV": 0.0, "states_at_fermi_level_per_eV_per_atom": 0.45, "unenhanced_sommerfeld_coefficient_mJ_per_K2_per_mol_of_atoms": 1.07, "density_g_per_cm3": 7.25, "volume_Å3_per_atom": 13.22, "magnetic_order": "none", "dimensions_of_bonding": 3, "is_polar": true, "nearest_neighbours_Å": {"Mo–C": 2.11, "Mo–Al": 2.76}, "neighbours": {"Mo1": "3 C at 2.11 Å, 3 Al at 2.76 Å and 9 Mo (3 at 2.97 and 6 at 3.00 Å)", "Mo2": "3 C at 2.11 Å, 3 Al at 2.80 Å and 9 Mo (3 at 2.97 and 6 at 3.00 Å)", "Al": "6 Mo (3 at 2.76 and 3 at 2.80 Å) and 6 Al at 3.00 Å", "C": "6 Mo at 2.11 Å [CMo₆ octahedron]"}, "lowest_mixture_of_other_formulas": [{"formula": "MoC", "space_group": "P-6m2", "share_of_atoms": 0.5, "formation_energy_eV_per_atom": -0.159, "structure_is_from": "the Materials Project"}, {"formula": "Mo3Al8", "space_group": "C2/m", "share_of_atoms": 0.262, "formation_energy_eV_per_atom": -0.372, "structure_is_from": "the Materials Project"}, {"formula": "Mo3Al", "space_group": "Pm-3n", "share_of_atoms": 0.238, "formation_energy_eV_per_atom": -0.257, "structure_is_from": "the Materials Project"}], "energy_above_that_mixture_meV_per_atom": 77}, "structure": {"cell": {"a": 3.004, "c": 20.296}, "sites": [["Mo", "3a", 0, 0, 0], ["Mo", "3a", 0, 0, 0.2145], ["Al", "3a", 0, 0, 0.4394], ["C", "3a", 0, 0, 0.6071]], "relaxed_in": "r²SCAN", "before_relaxation": {"source": "a calculated one from the Alexandria database", "space_group": "R3m", "cell": {"a": 3.028, "c": 20.32}, "sites": [["Mo", "3a", 0, 0, 0], ["Mo", "3a", 0, 0, 0.2146], ["Al", "3a", 0, 0, 0.4395], ["C", "3a", 0, 0, 0.6071]]}}, "notes_on_the_results": {"notes": ["Through its 3 C, each Mo shares edges with 3 Mo, and corners with 9 Mo (Mo–C–Mo 91 to 180°). That count leaves out Al.", "Another structure of this formula, one built by analogy with a form of Mo₂GaC, in space group P6_3/mmc, lies 12 meV per atom below the crystal. That structure has a formation energy of −0.173 eV per atom and 13.2 Å³ per atom, and is listed with 8 atoms in its primitive cell. On its own mesh of k-points, that structure's gap is zero in r²SCAN.", "No lower state came from starting with parallel or opposed spins."]}, "run_times": {"relaxation_and_ground_state": ["The learned potential PET-MAD, first guess at the structure, which DFT may not use (4 atoms): 11 s on 4 vCPUs (AMD EPYC).", "r²SCAN single point, 9 runs: from 5 s (4 atoms, 722 k-points, light settings) to 10 s (8 atoms, 361 k-points, spin-polarised, light settings) on 4 vCPUs (AMD EPYC), summing to 69 s.", "r²SCAN single point, 2 runs (8 atoms, 392 k-points, spin-polarised, light settings): 9 s each on 16 vCPUs (AMD EPYC).", "r²SCAN relaxation (4 atoms, 784 k-points, 5 steps): 8 s on 4 vCPUs (AMD EPYC).", "r²SCAN relaxation (4 atoms, 4,624 k-points, 6 steps): 10 s on 16 vCPUs (AMD EPYC).", "r²SCAN single point with band energies (4 atoms, 1,024 k-points, bands at 438 k-points): 7 s on 4 vCPUs (AMD EPYC).", "Together these used 14 vCPU-minutes."]}}